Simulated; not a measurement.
{"series": "The ions of ScEt₃₋ₙ(NH2)ₙ, in the gas", "what_changes": "the number of Et ligands that NH2 replaces, n", "about": "These values are gathered from the members' own records, and the series may have further members that aren't given here. A pair of members is compared in the methods that have both. The methods disagree on it if two put it in opposite orders, each by more than any stated margin, and it's otherwise too close to tell if one is within that margin. Signs are counted likewise. A percentage is null where the mean size is within the margin. Agreement between methods doesn't show that they're right.", "quantities": [{"quantity": "the vertical ionisation energy, in eV", "methods_and_checks": ["Single points in PySCF, in a triple-zeta basis with diffuse functions (quadruple zeta for CCSD(T)), on ωB97X-D3(BJ) structures, with a shared spin–orbit shift and, unless the value is vertical, zero-point energy. A member may never have been made. The check that follows covers only the members that are marked as within it. On 24 measured vertical ionisation energies of transition metals' compounds (d⁰ and d¹⁰ halides and oxides, metallocenes and two carbonyls), ωB97M-V is off by a mean of 0.22 eV (2.3%), which passes the limit of 5% that was set beforehand, as do its trends."], "members": [{"member": "ScEt3", "note": "ScEt3 has 3 further Sc–C contacts at a bonding distance (2.54, 2.55, 2.56 Å) and 3 further Sc–H contacts at a bonding distance (2.23, 2.24, 2.25 Å).", "ωB97M-V": 7.94, "PBE0-D3(BJ)": 7.58, "r²SCAN-D4": 7.37, "B2GP-PLYP-D3(BJ)": 7.77, "CCSD(T)": 7.95}, {"member": "ScEt2(NH2)", "note": "ScEt2(NH2) has 2 further Sc–C contacts at a bonding distance (2.56 Å) and 2 further Sc–H contacts at a bonding distance (2.25 Å).", "ωB97M-V": 8.05, "PBE0-D3(BJ)": 7.71, "r²SCAN-D4": 7.53, "B2GP-PLYP-D3(BJ)": 7.88, "CCSD(T)": 8.03}, {"member": "Sc(NH2)3", "ωB97M-V": 9.04, "PBE0-D3(BJ)": 8.45, "r²SCAN-D4": 8.13, "B2GP-PLYP-D3(BJ)": 8.86, "CCSD(T)": 9.1}], "agreement": {"margin": 0.05, "all methods": {"on_each_member's_sign": {"agree": 3, "disagree": 0}, "on_each_pair's_order": {"agree": 3, "disagree": 0}}, "PBE0-D3(BJ) against ωB97M-V": {"on_each_member's_sign": {"agree": 3, "disagree": 0}, "on_each_pair's_order": {"agree": 3, "disagree": 0}, "mean_difference": -0.43, "mean_absolute_difference_as_percent_of_the_mean_size": 5.2, "mean_absolute_difference_in_changes_between_members_as_percent_of_their_mean_size": 22.7}, "r²SCAN-D4 against ωB97M-V": {"on_each_member's_sign": {"agree": 3, "disagree": 0}, "on_each_pair's_order": {"agree": 3, "disagree": 0}, "mean_difference": -0.667, "mean_absolute_difference_as_percent_of_the_mean_size": 8.0, "mean_absolute_difference_in_changes_between_members_as_percent_of_their_mean_size": 35.5}, "B2GP-PLYP-D3(BJ) against ωB97M-V": {"on_each_member's_sign": {"agree": 3, "disagree": 0}, "on_each_pair's_order": {"agree": 3, "disagree": 0}, "mean_difference": -0.173, "mean_absolute_difference_as_percent_of_the_mean_size": 2.1, "mean_absolute_difference_in_changes_between_members_as_percent_of_their_mean_size": 0.9}, "CCSD(T) against ωB97M-V": {"on_each_member's_sign": {"agree": 3, "disagree": 0}, "on_each_pair's_order": {"agree": 3, "disagree": 0}, "mean_difference": 0.0167, "mean_absolute_difference_as_percent_of_the_mean_size": 0.4, "mean_absolute_difference_in_changes_between_members_as_percent_of_their_mean_size": 7.3}}}, {"quantity": "the adiabatic ionisation energy, in eV", "methods_and_checks": ["Single points in PySCF, in a triple-zeta basis with diffuse functions (quadruple zeta for CCSD(T)), on ωB97X-D3(BJ) structures, with a shared spin–orbit shift and, unless the value is vertical, zero-point energy. A member may never have been made. Each ion has the lowest form that any start reached. Other isomers weren't searched for, and may lie lower. The check that follows covers only the members that are marked as within it. On 23 measured adiabatic ionisation energies of transition metals' compounds (small oxides, carbonyls, Cp compounds and three monofluorides), ωB97M-V is off by a mean of 0.22 eV (2.9%), which passes the limit of 5% that was set beforehand, as do its trends."], "members": [{"member": "ScEt3", "note": "ScEt3 has 3 further Sc–C contacts at a bonding distance (2.54, 2.55, 2.56 Å) and 3 further Sc–H contacts at a bonding distance (2.23, 2.24, 2.25 Å).", "ωB97M-V": 7.16, "PBE0-D3(BJ)": 6.98, "r²SCAN-D4": 6.87, "B2GP-PLYP-D3(BJ)": 7.09, "CCSD(T)": 7.23}, {"member": "ScEt2(NH2)", "note": "ScEt2(NH2) has 2 further Sc–C contacts at a bonding distance (2.56 Å) and 2 further Sc–H contacts at a bonding distance (2.25 Å).", "ωB97M-V": 7.28, "PBE0-D3(BJ)": 7.11, "r²SCAN-D4": 6.99, "B2GP-PLYP-D3(BJ)": 7.2, "CCSD(T)": 7.32}, {"member": "Sc(NH2)3", "ωB97M-V": 8.39, "PBE0-D3(BJ)": 8.12, "r²SCAN-D4": 7.95, "B2GP-PLYP-D3(BJ)": 8.38, "CCSD(T)": 8.47}], "agreement": {"margin": 0.05, "all methods": {"on_each_member's_sign": {"agree": 3, "disagree": 0}, "on_each_pair's_order": {"agree": 3, "disagree": 0}}, "PBE0-D3(BJ) against ωB97M-V": {"on_each_member's_sign": {"agree": 3, "disagree": 0}, "on_each_pair's_order": {"agree": 3, "disagree": 0}, "mean_difference": -0.207, "mean_absolute_difference_as_percent_of_the_mean_size": 2.7, "mean_absolute_difference_in_changes_between_members_as_percent_of_their_mean_size": 8.1}, "r²SCAN-D4 against ωB97M-V": {"on_each_member's_sign": {"agree": 3, "disagree": 0}, "on_each_pair's_order": {"agree": 3, "disagree": 0}, "mean_difference": -0.34, "mean_absolute_difference_as_percent_of_the_mean_size": 4.5, "mean_absolute_difference_in_changes_between_members_as_percent_of_their_mean_size": 12.2}, "B2GP-PLYP-D3(BJ) against ωB97M-V": {"on_each_member's_sign": {"agree": 3, "disagree": 0}, "on_each_pair's_order": {"agree": 3, "disagree": 0}, "mean_difference": -0.0533, "mean_absolute_difference_as_percent_of_the_mean_size": 0.7, "mean_absolute_difference_in_changes_between_members_as_percent_of_their_mean_size": 5.7}, "CCSD(T) against ωB97M-V": {"on_each_member's_sign": {"agree": 3, "disagree": 0}, "on_each_pair's_order": {"agree": 3, "disagree": 0}, "mean_difference": 0.0633, "mean_absolute_difference_as_percent_of_the_mean_size": 0.8, "mean_absolute_difference_in_changes_between_members_as_percent_of_their_mean_size": 3.3}}}, {"quantity": "the adiabatic electron affinity, in eV", "methods_and_checks": ["Single points in PySCF, in a triple-zeta basis with diffuse functions (quadruple zeta for CCSD(T)), on ωB97X-D3(BJ) structures, with a shared spin–orbit shift and, unless the value is vertical, zero-point energy. A member may never have been made. Each ion has the lowest form that any start reached. Other isomers weren't searched for, and may lie lower. The check that follows covers only the members that are marked as within it. On 36 measured adiabatic electron affinities of transition metals' compounds (mostly oxides and carbonyls, with only two halides), ωB97M-V is off by a mean of 0.20 eV (9.8%), which passes the limit of 12% that was set beforehand, as do its trends."], "members": [{"member": "ScEt3", "note": "ScEt3 has 3 further Sc–C contacts at a bonding distance (2.54, 2.55, 2.56 Å) and 3 further Sc–H contacts at a bonding distance (2.23, 2.24, 2.25 Å). ScEt3⁻ has 3 stretched or broken Sc–H bonds (3.19, 3.34, 3.36 Å). So this value isn't comparable with an intact ion's.", "ωB97M-V": 0.27, "PBE0-D3(BJ)": 0.42, "r²SCAN-D4": 0.37, "B2GP-PLYP-D3(BJ)": 0.37, "CCSD(T)": 0.44}, {"member": "ScEt2(NH2)", "note": "ScEt2(NH2) has 2 further Sc–C contacts at a bonding distance (2.56 Å) and 2 further Sc–H contacts at a bonding distance (2.25 Å). ScEt2(NH2)⁻ has 2 stretched or broken Sc–H bonds (3.29, 3.39 Å). So this value isn't comparable with an intact ion's.", "ωB97M-V": 0.18, "PBE0-D3(BJ)": 0.32, "r²SCAN-D4": 0.29, "B2GP-PLYP-D3(BJ)": 0.29, "CCSD(T)": 0.36}, {"member": "Sc(NH2)3", "note": "In ωB97M-V the anion lies above the neutral and a free electron, so it's at best metastable.", "ωB97M-V": -0.04, "PBE0-D3(BJ)": 0.11, "r²SCAN-D4": 0.15, "B2GP-PLYP-D3(BJ)": 0.07, "CCSD(T)": 0.15}], "agreement": {"margin": 0.05, "all methods": {"on_each_member's_sign": {"agree": 2, "disagree": 0, "too_close_to_tell": 1}, "on_each_pair's_order": {"agree": 3, "disagree": 0}}, "PBE0-D3(BJ) against ωB97M-V": {"on_each_member's_sign": {"agree": 2, "disagree": 0, "too_close_to_tell": 1}, "on_each_pair's_order": {"agree": 3, "disagree": 0}, "mean_difference": 0.147, "mean_absolute_difference_as_percent_of_the_mean_size": 89.8, "mean_absolute_difference_in_changes_between_members_as_percent_of_their_mean_size": 3.2}, "r²SCAN-D4 against ωB97M-V": {"on_each_member's_sign": {"agree": 2, "disagree": 0, "too_close_to_tell": 1}, "on_each_pair's_order": {"agree": 3, "disagree": 0}, "mean_difference": 0.133, "mean_absolute_difference_as_percent_of_the_mean_size": 81.6, "mean_absolute_difference_in_changes_between_members_as_percent_of_their_mean_size": 29.0}, "B2GP-PLYP-D3(BJ) against ωB97M-V": {"on_each_member's_sign": {"agree": 2, "disagree": 0, "too_close_to_tell": 1}, "on_each_pair's_order": {"agree": 3, "disagree": 0}, "mean_difference": 0.107, "mean_absolute_difference_as_percent_of_the_mean_size": 65.3, "mean_absolute_difference_in_changes_between_members_as_percent_of_their_mean_size": 3.2}, "CCSD(T) against ωB97M-V": {"on_each_member's_sign": {"agree": 2, "disagree": 0, "too_close_to_tell": 1}, "on_each_pair's_order": {"agree": 3, "disagree": 0}, "mean_difference": 0.18, "mean_absolute_difference_as_percent_of_the_mean_size": 110.2, "mean_absolute_difference_in_changes_between_members_as_percent_of_their_mean_size": 6.5}}}, {"quantity": "the peak of the total cross section for ionisation by electrons, in Å²", "methods_and_checks": ["The binary-encounter-Bethe (BEB) model, on PySCF's Hartree–Fock orbitals with its threshold moved to DFT's ionisation energy, or on G₀W₀'s levels from ωB97X-D3(BJ). Both have core potentials beyond Ne. On 1 measured peak cross section of a transition metal's compound, BEB on Hartree–Fock's levels is off by 0.30 Å² (2.0%), but that is too few to judge."], "members": [{"member": "ScEt3", "note": "ScEt3 has 3 further Sc–C contacts at a bonding distance (2.54, 2.55, 2.56 Å) and 3 further Sc–H contacts at a bonding distance (2.23, 2.24, 2.25 Å).", "BEB on Hartree–Fock's levels": 21.5, "BEB on G₀W₀'s levels": 23.8}, {"member": "ScEt2(NH2)", "note": "ScEt2(NH2) has 2 further Sc–C contacts at a bonding distance (2.56 Å) and 2 further Sc–H contacts at a bonding distance (2.25 Å).", "BEB on Hartree–Fock's levels": 17.9, "BEB on G₀W₀'s levels": 20.2}, {"member": "Sc(NH2)3", "BEB on Hartree–Fock's levels": 11.6, "BEB on G₀W₀'s levels": 13.1}], "agreement": {"BEB on G₀W₀'s levels against BEB on Hartree–Fock's levels": {"on_each_member's_sign": {"agree": 3, "disagree": 0}, "on_each_pair's_order": {"agree": 3, "disagree": 0}, "mean_difference": 2.03, "mean_absolute_difference_as_percent_of_the_mean_size": 12.0, "mean_absolute_difference_in_changes_between_members_as_percent_of_their_mean_size": 8.1}}}, {"quantity": "the mean static electronic polarisability, in Å³", "methods_and_checks": ["ωB97M-V without its VV10 term, in PySCF, with all electrons in x2c-TZVPPall and diffuse functions. The polarisability is the electronic part alone, from the dipole in small static fields. The check that follows covers only the members that are marked as within it. On 16 measured polarisabilities (of hydrides, halides, three metallocenes and OsO4), ωB97M-V is off by a mean of 0.31 Å³ (3.6%), which passes the limit of 6% that was set beforehand, as do its trends."], "members": [{"member": "ScEt3", "note": "ScEt3 has 3 further Sc–C contacts at a bonding distance (2.54, 2.55, 2.56 Å) and 3 further Sc–H contacts at a bonding distance (2.23, 2.24, 2.25 Å).", "ωB97M-V": 17.1}, {"member": "ScEt2(NH2)", "note": "ScEt2(NH2) has 2 further Sc–C contacts at a bonding distance (2.56 Å) and 2 further Sc–H contacts at a bonding distance (2.25 Å).", "ωB97M-V": 14.7}, {"member": "Sc(NH2)3", "ωB97M-V": 9.92}]}]}